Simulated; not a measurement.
{"formula": "Li4BaAg2", "space_group": "P4_2/mnm", "property": "Bader charges", "method": {"name": "r²SCAN, with Bader's analysis of the density", "program": "our DFT code", "known_error": "In our tests on over 100 crystals, our DFT code's and VASP's mean charges of an element differed by 0.01 e in the median, and by about 0.3 e at most, in perchlorates, where our DFT code's match a calculation with all the electrons."}, "notes": ["A Bader charge is not an oxidation state: in a salt it's usually smaller, and in an alloy it also counts how the atoms share the space.", "Our own script averages the atoms' charges, and gives any maximum of the density on a bond between two like atoms of a non-metal or metalloid to those atoms.", "Electrons between the atoms, as in an electride, count as an atom's unless the density has a maximum there."], "values": {"mean_charges_e": {"Li": 0.85, "Ba": 1.13, "Ag": -2.26}, "mean_basin_volumes_Å3": {"Li": 4.4, "Ba": 31.2, "Ag": 57.6}}, "structure": {"cell": {"a": 8.468, "c": 4.575}, "sites": [["Li", "8i", 0.1486, 0.5932, 0], ["Ba", "2a", 0, 0, 0], ["Ag", "4f", 0.2791, 0.2791, 0]], "relaxed_in": "r²SCAN", "starting_structure": "a calculated one from the Alexandria database"}, "ground_state": {"method": "r²SCAN", "program": "our DFT code", "energy_above_hull_meV_per_atom": 8, "magnetic_order": "none"}, "run_times": {"this_property": ["Our DFT code, r²SCAN single point with Bader charges (14 atoms, 252 k-points): 14 s on 4 vCPUs (AMD EPYC)."]}}